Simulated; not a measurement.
{"series": "Wet etching by peracetic acid, as an oxidant, with 3 further water molecules: Ge–SiH₃, with F or SiH₃ on the centre", "what_changes": "the number of SiH₃ groups on the centre", "about": "These values are gathered from the members' own records, and the series may have further members that aren't given here. A pair of members is compared in the methods that have both. The methods disagree on it if two put it in opposite orders, each by more than any stated margin, and it's otherwise too close to tell if one is within that margin. Signs are counted likewise. A percentage is null where the mean size is within the margin. Agreement between methods doesn't show that they're right.", "quantities": [{"quantity": "the free-energy barrier at 25 °C, in kJ/mol, as the largest rise from the separate reactants, their complex or an intermediate", "methods_and_checks": ["Each cluster is a free molecule, whose name gives the bond that breaks after a dash, or as atoms 1 and 2 of its SMILES, and one step's rate isn't a film's etch rate. The functionals' values are def2-TZVPD single points by PySCF 2.15.1, in SMD water unless another continuum is named, on B3LYP-D4's structures, which a learned potential proposed, and with B3LYP-D4's vibrations. Any CCSD(T) is Psi4 1.11's DLPNO, with MP2's correction to the basis limit and ωB97M-V's solvation. The separate reactants are the cluster alone, and the etchant with its waters, each at 1 mol/L but for water, which is pure. Every method's barrier is along the path whose top is the lowest found by ωB97M-V, though it may start from a minimum beside that path, and every method's highest free energy is on that same path, which needn't be the lowest by the other methods. These calculations missed their check against measurements. ωB97M-V's barriers are 13 kJ/mol (17%) off on average for molecules in water, and order 49 of 53 clearly different pairs rightly, but its differences are about as far off as the measured ones are large. Against films' etch rates it's 27 kJ/mol (30%) off for Si, Ge and their compounds, and 44 (54%) too low for metals' oxides. It orders only 24 of 35 clear pairs of films rightly, and wrongly makes nitride faster than silica in dilute HF, and Ge slower than Si in H₂O₂.", "In our oxidations by peroxides, ωB97M-V is on average 14 kJ/mol (about 12% of the barrier) above CCSD(T) at 100 highest saddles whose O–O is over 1.7 Å, by up to 49, but on average level with it at 292 shorter ones. So a barrier with a long O–O is probably too high, and its choice between two mechanisms with unlike O–O lengths is unreliable.", "The products' complex is the lowest oxidised form that was found, which may lie further steps beyond the last saddle."], "members": [{"member": "GeF₃–SiH₃", "note": "Oxidation in several steps.", "ωB97M-V": 77.9, "PBE0-D3(BJ)": 53.7, "r²SCAN-D4": 30.2, "LC-ωPBE-D3(BJ)": 87.4, "ωB97M-V in C-PCM": 80.1}, {"member": "Ge(SiH₃)F₂–SiH₃", "note": "Oxidation in several steps.", "ωB97M-V": 63.4, "PBE0-D3(BJ)": 66.7, "r²SCAN-D4": 61.3, "LC-ωPBE-D3(BJ)": 94.9, "ωB97M-V in C-PCM": 74.1}, {"member": "Ge(SiH₃)₂F–SiH₃", "note": "Oxidation in several steps.", "ωB97M-V": 84.9, "PBE0-D3(BJ)": 72.5, "r²SCAN-D4": 62.1, "LC-ωPBE-D3(BJ)": 103.6, "ωB97M-V in C-PCM": 92.6}], "agreement": {"margin": 4.0, "all methods": {"on_each_member's_sign": {"agree": 3, "disagree": 0}, "on_each_pair's_order": {"agree": 1, "disagree": 1, "too_close_to_tell": 1}}, "PBE0-D3(BJ) against ωB97M-V": {"on_each_member's_sign": {"agree": 3, "disagree": 0}, "on_each_pair's_order": {"agree": 2, "disagree": 1}, "mean_difference": -11.1, "mean_absolute_difference_as_percent_of_the_mean_size": 17.6, "mean_absolute_difference_in_changes_between_members_as_percent_of_their_mean_size": 127.9}, "r²SCAN-D4 against ωB97M-V": {"on_each_member's_sign": {"agree": 3, "disagree": 0}, "on_each_pair's_order": {"agree": 1, "disagree": 1, "too_close_to_tell": 1}, "mean_difference": -24.2, "mean_absolute_difference_as_percent_of_the_mean_size": 32.1, "mean_absolute_difference_in_changes_between_members_as_percent_of_their_mean_size": 212.1}, "LC-ωPBE-D3(BJ) against ωB97M-V": {"on_each_member's_sign": {"agree": 3, "disagree": 0}, "on_each_pair's_order": {"agree": 2, "disagree": 1}, "mean_difference": 19.9, "mean_absolute_difference_as_percent_of_the_mean_size": 26.4, "mean_absolute_difference_in_changes_between_members_as_percent_of_their_mean_size": 102.3}, "ωB97M-V in C-PCM against ωB97M-V": {"on_each_member's_sign": {"agree": 3, "disagree": 0}, "on_each_pair's_order": {"agree": 3, "disagree": 0}, "mean_difference": 6.87, "mean_absolute_difference_as_percent_of_the_mean_size": 9.1, "mean_absolute_difference_in_changes_between_members_as_percent_of_their_mean_size": 39.5}}}, {"quantity": "the path's highest free energy above the separate reactants at 25 °C, in kJ/mol", "methods_and_checks": ["Each cluster is a free molecule, whose name gives the bond that breaks after a dash, or as atoms 1 and 2 of its SMILES, and one step's rate isn't a film's etch rate. The functionals' values are def2-TZVPD single points by PySCF 2.15.1, in SMD water unless another continuum is named, on B3LYP-D4's structures, which a learned potential proposed, and with B3LYP-D4's vibrations. Any CCSD(T) is Psi4 1.11's DLPNO, with MP2's correction to the basis limit and ωB97M-V's solvation. The separate reactants are the cluster alone, and the etchant with its waters, each at 1 mol/L but for water, which is pure. Every method's barrier is along the path whose top is the lowest found by ωB97M-V, though it may start from a minimum beside that path, and every method's highest free energy is on that same path, which needn't be the lowest by the other methods. These calculations missed their check against measurements. ωB97M-V's barriers are 13 kJ/mol (17%) off on average for molecules in water, and order 49 of 53 clearly different pairs rightly, but its differences are about as far off as the measured ones are large. Against films' etch rates it's 27 kJ/mol (30%) off for Si, Ge and their compounds, and 44 (54%) too low for metals' oxides. It orders only 24 of 35 clear pairs of films rightly, and wrongly makes nitride faster than silica in dilute HF, and Ge slower than Si in H₂O₂.", "In our oxidations by peroxides, ωB97M-V is on average 14 kJ/mol (about 12% of the barrier) above CCSD(T) at 100 highest saddles whose O–O is over 1.7 Å, by up to 49, but on average level with it at 292 shorter ones. So a barrier with a long O–O is probably too high, and its choice between two mechanisms with unlike O–O lengths is unreliable.", "The products' complex is the lowest oxidised form that was found, which may lie further steps beyond the last saddle."], "members": [{"member": "GeF₃–SiH₃", "ωB97M-V": 28.6, "PBE0-D3(BJ)": 34.1, "r²SCAN-D4": 30.2, "LC-ωPBE-D3(BJ)": 57.3, "ωB97M-V in C-PCM": 32.3}, {"member": "Ge(SiH₃)F₂–SiH₃", "ωB97M-V": 63.4, "PBE0-D3(BJ)": 66.7, "r²SCAN-D4": 61.3, "LC-ωPBE-D3(BJ)": 94.9, "ωB97M-V in C-PCM": 74.1}, {"member": "Ge(SiH₃)₂F–SiH₃", "ωB97M-V": 84.9, "PBE0-D3(BJ)": 72.5, "r²SCAN-D4": 62.1, "LC-ωPBE-D3(BJ)": 103.6, "ωB97M-V in C-PCM": 92.6}], "agreement": {"margin": 4.0, "all methods": {"on_each_member's_sign": {"agree": 3, "disagree": 0}, "on_each_pair's_order": {"agree": 2, "disagree": 0, "too_close_to_tell": 1}}, "PBE0-D3(BJ) against ωB97M-V": {"on_each_member's_sign": {"agree": 3, "disagree": 0}, "on_each_pair's_order": {"agree": 3, "disagree": 0}, "mean_difference": -1.2, "mean_absolute_difference_as_percent_of_the_mean_size": 12.0, "mean_absolute_difference_in_changes_between_members_as_percent_of_their_mean_size": 31.8}, "r²SCAN-D4 against ωB97M-V": {"on_each_member's_sign": {"agree": 3, "disagree": 0}, "on_each_pair's_order": {"agree": 2, "disagree": 0, "too_close_to_tell": 1}, "mean_difference": -7.77, "mean_absolute_difference_as_percent_of_the_mean_size": 15.0, "mean_absolute_difference_in_changes_between_members_as_percent_of_their_mean_size": 43.3}, "LC-ωPBE-D3(BJ) against ωB97M-V": {"on_each_member's_sign": {"agree": 3, "disagree": 0}, "on_each_pair's_order": {"agree": 3, "disagree": 0}, "mean_difference": 26.3, "mean_absolute_difference_as_percent_of_the_mean_size": 44.6, "mean_absolute_difference_in_changes_between_members_as_percent_of_their_mean_size": 22.7}, "ωB97M-V in C-PCM against ωB97M-V": {"on_each_member's_sign": {"agree": 3, "disagree": 0}, "on_each_pair's_order": {"agree": 3, "disagree": 0}, "mean_difference": 7.37, "mean_absolute_difference_as_percent_of_the_mean_size": 12.5, "mean_absolute_difference_in_changes_between_members_as_percent_of_their_mean_size": 12.4}}}, {"quantity": "the free energy of the whole reaction with the neutral reagent, between separate molecules with no explicit water at 25 °C, in kJ/mol", "methods_and_checks": ["Each cluster is a free molecule, whose name gives the bond that breaks after a dash, or as atoms 1 and 2 of its SMILES, and one step's rate isn't a film's etch rate. The functionals' values are def2-TZVPD single points by PySCF 2.15.1, in SMD water unless another continuum is named, on B3LYP-D4's structures, which a learned potential proposed, and with B3LYP-D4's vibrations. Any CCSD(T) is Psi4 1.11's DLPNO, with MP2's correction to the basis limit and ωB97M-V's solvation. The separate reactants are the cluster alone, and the etchant with its waters, each at 1 mol/L but for water, which is pure.", "Against eight measured equilibria, ωB97M-V's net reactions are 28 kJ/mol (109%) too favourable for the four in which HF replaces a borate's OH, and 6 (47%) off on average for the rest."], "members": [{"member": "GeF₃–SiH₃", "ωB97M-V": -403.7, "PBE0-D3(BJ)": -385.4, "r²SCAN-D4": -390.5, "LC-ωPBE-D3(BJ)": -404.1, "CCSD(T)": -414.3, "ωB97M-V in C-PCM": -403.0}, {"member": "Ge(SiH₃)F₂–SiH₃", "ωB97M-V": -452.8, "PBE0-D3(BJ)": -428.8, "r²SCAN-D4": -434.6, "LC-ωPBE-D3(BJ)": -447.9, "CCSD(T)": -459.4, "ωB97M-V in C-PCM": -452.3}, {"member": "Ge(SiH₃)₂F–SiH₃", "ωB97M-V": -442.5, "PBE0-D3(BJ)": -417.8, "r²SCAN-D4": -423.4, "LC-ωPBE-D3(BJ)": -435.9, "CCSD(T)": -446.5, "ωB97M-V in C-PCM": -440.0}], "agreement": {"margin": 4.0, "all methods": {"on_each_member's_sign": {"agree": 3, "disagree": 0}, "on_each_pair's_order": {"agree": 3, "disagree": 0}}, "PBE0-D3(BJ) against ωB97M-V": {"on_each_member's_sign": {"agree": 3, "disagree": 0}, "on_each_pair's_order": {"agree": 3, "disagree": 0}, "mean_difference": 22.3, "mean_absolute_difference_as_percent_of_the_mean_size": 5.2, "mean_absolute_difference_in_changes_between_members_as_percent_of_their_mean_size": 13.0}, "r²SCAN-D4 against ωB97M-V": {"on_each_member's_sign": {"agree": 3, "disagree": 0}, "on_each_pair's_order": {"agree": 3, "disagree": 0}, "mean_difference": 16.8, "mean_absolute_difference_as_percent_of_the_mean_size": 3.9, "mean_absolute_difference_in_changes_between_members_as_percent_of_their_mean_size": 12.0}, "LC-ωPBE-D3(BJ) against ωB97M-V": {"on_each_member's_sign": {"agree": 3, "disagree": 0}, "on_each_pair's_order": {"agree": 3, "disagree": 0}, "mean_difference": 3.7, "mean_absolute_difference_as_percent_of_the_mean_size": 0.9, "mean_absolute_difference_in_changes_between_members_as_percent_of_their_mean_size": 14.3}, "CCSD(T) against ωB97M-V": {"on_each_member's_sign": {"agree": 3, "disagree": 0}, "on_each_pair's_order": {"agree": 3, "disagree": 0}, "mean_difference": -7.07, "mean_absolute_difference_as_percent_of_the_mean_size": 1.6, "mean_absolute_difference_in_changes_between_members_as_percent_of_their_mean_size": 13.4}, "ωB97M-V in C-PCM against ωB97M-V": {"on_each_member's_sign": {"agree": 3, "disagree": 0}, "on_each_pair's_order": {"agree": 3, "disagree": 0}, "mean_difference": 1.23, "mean_absolute_difference_as_percent_of_the_mean_size": 0.3, "mean_absolute_difference_in_changes_between_members_as_percent_of_their_mean_size": 4.1}}}]}